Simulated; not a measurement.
{"material": "amorphous Hf₅₃La₁₉Y₁₉Si₉ oxide", "nominal_atomic_percent": {"Hf": 18.86, "La": 6.76, "O": 64.41, "Si": 3.2, "Y": 6.76}, "how_its_cells_were_made": "The learned potential PET-MAD-S 1.6 cooled 6 melts of about 101 atoms (starting temperature 4000 to 4500 K) at 89 to 99 K/ps, with its pressure corrected to DFT's, to 45% of their starting temperature, and then to 300 K in a few ps. VASP, in r²SCAN+rVV10 without spin, then relaxed each glass's atoms and volume at 0 K. Springs kept the hot anions from pairing. So fast a quench leaves more disorder than a real glass has, and the composition may really crystallise or unmix.", "cell": "Number 6 of 6. One cell's values scatter about the glass's.", "atoms_in_the_cell": {"Hf": 19, "La": 7, "O": 65, "Si": 3, "Y": 7}, "structure": {"method": "A learned potential's quench, last relaxed in r²SCAN+rVV10 by our DFT code.", "cubic_cell_side_angstrom": 11.121, "positions_angstrom": {"Hf": [[5.37, 10.59, 9.46], [10.87, 0.59, 6.62], [5.28, 8.84, 0.98], [8.95, 9.3, 5.21], [0.31, 2.91, 3.63], [7.0, 0.25, 6.65], [3.77, 7.75, 9.34], [8.92, 3.45, 6.23], [6.43, 6.39, 3.89], [4.56, 4.44, 7.31], [7.27, 0.5, 0.72], [1.18, 9.23, 3.9], [9.33, 6.26, 7.69], [6.01, 7.76, 7.01], [4.96, 2.49, 10.55], [3.31, 1.08, 5.48], [0.47, 8.42, 7.1], [8.63, 1.23, 3.51], [5.88, 2.96, 4.8]], "La": [[1.46, 9.02, 0.5], [6.64, 5.69, 9.92], [8.73, 8.55, 1.72], [5.35, 9.74, 4.13], [2.08, 0.72, 9.11], [9.03, 9.71, 9.3], [3.05, 0.82, 2.14]], "O": [[1.2, 7.51, 5.28], [4.28, 2.8, 1.41], [4.86, 6.38, 8.12], [8.93, 11.01, 2.04], [7.02, 2.39, 10.78], [8.96, 0.71, 10.62], [7.79, 7.9, 4.19], [7.67, 10.99, 4.62], [8.82, 4.51, 0.1], [2.11, 7.8, 8.12], [4.27, 2.82, 6.15], [8.73, 5.44, 5.85], [1.73, 1.15, 6.78], [2.76, 2.64, 10.41], [4.98, 9.03, 8.14], [5.21, 7.31, 10.7], [6.82, 9.71, 10.73], [4.75, 1.48, 3.95], [5.79, 4.3, 3.16], [10.27, 5.65, 9.58], [7.09, 2.26, 6.39], [1.25, 2.55, 1.59], [10.33, 7.96, 8.58], [7.56, 7.16, 8.13], [5.22, 0.54, 0.2], [1.62, 7.88, 2.5], [5.06, 0.06, 6.16], [7.06, 9.27, 6.31], [9.85, 2.09, 7.56], [10.29, 1.38, 4.75], [1.68, 0.14, 0.12], [10.81, 3.83, 5.41], [6.59, 9.95, 2.08], [3.84, 9.65, 2.02], [9.85, 2.5, 2.33], [0.64, 4.96, 3.45], [3.76, 9.51, 10.35], [10.32, 9.55, 0.2], [0.86, 10.64, 2.52], [0.14, 2.28, 10.32], [7.08, 1.76, 2.3], [9.06, 10.68, 6.84], [7.98, 3.11, 4.3], [7.06, 0.1, 8.6], [2.86, 10.4, 4.53], [1.2, 4.61, 11.01], [9.7, 7.76, 6.19], [4.41, 1.14, 9.0], [3.54, 5.24, 2.27], [5.27, 7.52, 5.17], [5.77, 7.43, 2.38], [8.47, 4.33, 8.11], [0.04, 9.91, 5.56], [5.26, 3.83, 9.03], [2.04, 2.09, 4.15], [5.78, 4.89, 5.69], [0.34, 10.36, 8.14], [10.54, 6.5, 1.12], [5.79, 4.59, 0.67], [10.18, 8.59, 3.59], [0.19, 5.98, 7.17], [8.42, 7.08, 10.9], [2.63, 4.81, 7.44], [8.19, 5.71, 2.94], [2.37, 6.97, 10.64]], "Si": [[1.35, 3.02, 0.03], [9.61, 5.96, 11.04], [4.72, 4.29, 1.87]], "Y": [[1.59, 5.87, 1.67], [1.46, 5.33, 5.63], [1.29, 5.75, 9.08], [7.79, 3.82, 1.9], [10.73, 0.63, 0.91], [9.85, 6.37, 4.2], [9.07, 2.73, 9.64]]}}, "density": {"method": "The volume that VASP's r²SCAN+rVV10 gave after the learned potential's quench.", "known_error": "It was 4% from the measured density (root mean square) in 45 oxide glasses and dense films.", "g_per_cm3": 7.38}, "thermal_conductivity": {"method": "Calculated by the harmonic theory of Allen and Feldman, in r²SCAN+rVV10 without spin, by our plane-wave PAW DFT code. That relaxed the cell's atoms again at its volume, to 0.003 eV/Å, and found its force constants by perturbation theory, at 500 eV and Γ. They were interpolated to 4×4×4 wavevectors, with the long-ranged forces of the Born charges. A mode's diffusivity sums its couplings to the others by the heat flux, and we gave that sum's delta function a Gaussian's standard deviation of 1 meV, which is four spacings of the lower half of the modes. The modes have Bose–Einstein statistics, and the structure is frozen at every temperature. Anharmonicity, the long free paths of sound waves, any electrons' heat and a film's interfaces are left out.", "known_error": "It usually reads low, and it failed its check on films. For about 55 bulk oxide glasses at room temperature, it gave a median 0.8 of the measured value, and 0.65 to 1.1 for eight in ten. About a quarter of those were measured as diffusivities, which we multiplied by our own heat capacities. For 19 oxide and nitride films the median was 0.8 too, but that range was 0.5 to 1.6, and it predicted the changes between one laboratory's films no better than assuming none. In–Zn and In–Ga–Zn oxides read 0.45 to 0.75, and no oxide of Hf or Zr could be checked. Other temperatures are nearly unchecked, and the cold values can be much lower still, as Si₃N₄'s was at 100 K.", "cautions": ["Some of these results are doubtful; see the notes after them."], "at_300_k_w_per_m_k": 0.785, "along_x_y_and_z_at_300_k_w_per_m_k": [0.753, 0.8, 0.802], "by_temperature_w_per_m_k": {"100 K": 0.409, "150 K": 0.555, "200 K": 0.66, "250 K": 0.734, "300 K": 0.785, "400 K": 0.847, "500 K": 0.881, "600 K": 0.902}, "notes_on_the_results": {"cautions": ["In this cell, some interpolated modes away from Γ are imaginary, and are left out."]}}, "dielectric_response": {"method": "Perturbation theory in r²SCAN+rVV10 by our DFT code, on a shifted 2×2×2 mesh, with the ions' part from the harmonic modes at Γ. One soft mode can dominate that part in a cell.", "known_error": "These weren't themselves checked against measurements. In 356 oxide cells both constants were a median 2% above those of a method in VASP, whose static constant erred by about 25% against measured oxides. That one was 1.6 to 1.8 times too high for five of nine films with much La or Zr, and only 0.4 to 0.6 of the four highest measured constants, those of Nb₂O₅, SrTa₂O₆, LaLuO₃ and a bismuth borate.", "electronic_dielectric_constant": 4.04, "static_dielectric_constant": 20.2, "mean_born_charges_e": {"Hf": 4.82, "La": 4.15, "O": -2.42, "Si": 3.38, "Y": 3.82}}, "run_times": ["r²SCAN+rVV10 relaxation, perturbation theory with a field and Allen–Feldman sums in our DFT code (101 atoms): 882 s on 16 vCPUs (AMD EPYC)."]}